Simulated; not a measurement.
{"formula": "Sr2TiRuO6", "space_group": "P4/mmm", "property": "electric field gradients and quadrupole couplings", "method": {"name": "r²SCAN", "program": "dft", "known_error": "In our tests on 74 crystals, none a known magnet or with a U, 83 quadrupole couplings lay typically 10% from the measured ones, but small ones can be far off, and in four salts with nearly degenerate d orbitals Fe's Mössbauer splittings were mostly 1.6 to 3 times too large."}, "notes": ["The gradients are for atoms at rest. Vzz is the tensor's principal value of largest size. A coupling is the size of eQVzz/h, for the isotope's tabulated quadrupole moment Q (Stone, IAEA, INDC(NDS)-0833, 2021). A site's number counts its element's sites in the structure's order.", "The gradients are those of the magnetic state, whose order, uneven filling of the orbitals or slight distortion can give a site a gradient or an asymmetry that the structure's symmetry forbids. Where it makes a site's atoms differ, the largest is given. An NQR line leaves out the hyperfine field of that order, which would split it.", "The remaining notes are on the crystal's structure and ground state.", "Without a U, r²SCAN can turn an insulating oxide or halide with moments into a metal.", "r²SCAN can give a metal moments that are too large, or that the real one lacks, and can choose the wrong order."], "caution": "Some of these results are doubtful; see the notes after them.", "structure": {"cell": {"a": 3.915, "c": 7.854}, "sites": [["Sr", "2g", 0, 0, 0.2465], ["Ti", "1c", 0.5, 0.5, 0], ["Ru", "1d", 0.5, 0.5, 0.5], ["O", "2e", 0, 0.5, 0.5], ["O", "2f", 0, 0.5, 0], ["O", "2h", 0.5, 0.5, 0.2465]], "relaxed_in": "r²SCAN", "starting_structure": "a calculated one from the Materials Project"}, "values": {"sites": {"Sr": {"Vzz_1e21_V_per_m2": 0.21, "asymmetry": 0.0, "isotope": "87Sr", "quadrupole_coupling_size_MHz": 1.57, "highest_NQR_line_MHz": 0.261}, "Ti": {"Vzz_1e21_V_per_m2": 0.41, "asymmetry": 0.0, "Vzz_axis": "along c (towards a neighbouring O)", "isotope": "49Ti", "quadrupole_coupling_size_MHz": 2.42, "highest_NQR_line_MHz": 0.519}, "Ru": {"Vzz_1e21_V_per_m2": -3.57, "asymmetry": 0.0, "isotope": "101Ru", "quadrupole_coupling_size_MHz": 39.7, "highest_NQR_line_MHz": 11.9}, "O1": {"Vzz_1e21_V_per_m2": 9.97, "asymmetry": 0.05, "isotope": "17O", "quadrupole_coupling_size_MHz": 6.17, "highest_NQR_line_MHz": 1.85}, "O2": {"Vzz_1e21_V_per_m2": 1.47, "asymmetry": 0.28, "isotope": "17O", "quadrupole_coupling_size_MHz": 0.912, "highest_NQR_line_MHz": 0.269}, "O3": {"Vzz_1e21_V_per_m2": 6.68, "asymmetry": 0.0, "isotope": "17O", "quadrupole_coupling_size_MHz": 4.13, "highest_NQR_line_MHz": 1.24}}}, "ground_state": {"method": "r²SCAN", "program": "dft", "energy_above_hull_meV_per_atom": 15, "magnetic_order": "ferromagnetic", "kind_of_order_is_decided_in_this_method": false}, "notes_on_the_results": {"notes": ["At Sr, Ru, O1, O2 and O3, a coarser mesh of k-points may change the gradient by up to a quarter, or by 0.04 × 10²¹ V/m² where it is small.", "The remaining notes are on the crystal's structure and ground state.", "The crystal lies 15 meV per atom above another structure of this formula, one from OQMD in space group Fm-3m.", "The magnetic order is undecided, since the lowest states are too close to rank with confidence.", "The Ru ions lie on a symmetry axis and, by a rough count from the net moment, may have their d level partly filled, and no run started from a Jahn–Teller distortion that alternates from ion to ion. So r²SCAN could have missed a gap that needs such a distortion, or an order of the orbitals or charges.", "The ground state leaves out spin–orbit coupling, which is strong on Ru, and can change or remove the moments, and with them the order and any gap."]}, "run_times": {"this_property": ["r²SCAN single point with electric field gradients, 2 runs (10 atoms, spin-polarised): 26 s (1,536 k-points) and 67 s (3,150 k-points) on 16 vCPUs (AMD EPYC)."]}}